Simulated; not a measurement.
{"formula": "Ca2Pd(PO4)2", "space_group": "C2/m", "property": "elastic stiffness", "method": {"name": "r²SCAN, from the stresses under strains of about 1% with the atoms relaxed, at 0 K", "program": "dft", "known_error": "In our tests of r²SCAN on semiconductors and insulators without moments, the bulk modulus was typically 6% from the measured one (167 crystals), and the shear modulus 4%, mostly too high (57)."}, "notes": ["The constants are the independent ones, in Voigt's notation, with x along a and y in the plane of a and b.", "The remaining notes are on the crystal's structure and ground state.", "In our tests on compounds of Rh, Ir, Pd, Pt or Au with oxygen or a halogen, the gap in r²SCAN was typically 30 to 50% narrower than HSE06's, which may itself be too wide."], "structure": {"cell": {"a": 11.203, "b": 5.095, "c": 6.298, "beta": 107.99}, "sites": [["Ca", "4i", 0.3349, 0, 0.2786], ["Pd", "2a", 0, 0, 0], ["P", "4i", 0.3465, 0, 0.7756], ["O", "4i", 0.2147, 0, 0.6108], ["O", "4i", 0.4478, 0, 0.6629], ["O", "8j", 0.1425, 0.258, 0.0656]], "relaxed_in": "r²SCAN", "starting_structure": "a calculated one, made by putting other elements into a structure from the Materials Project or the Crystallography Open Database and relaxing it with the learned potential PET-OMat"}, "values": {"bulk_modulus_GPa": null, "shear_modulus_GPa": null, "young_modulus_GPa": null, "poisson_ratio": null, "elastically_stable": false, "elastic_constants_GPa": {"C11": 159, "C12": 59.5, "C13": 50.1, "C22": 183, "C23": 36.4, "C33": 111, "C44": -20.8, "C55": 33.0, "C66": 21.4, "C15": -7.9, "C25": 8.7, "C35": -6.3, "C46": 15.9}, "density_g_per_cm3": 3.66}, "ground_state": {"method": "r²SCAN", "program": "dft", "energy_above_hull_meV_per_atom": 37, "magnetic_order": "none"}, "notes_on_the_results": {"notes": ["The crystal is mechanically unstable, and has no moduli: a strain in the proportions ε₄ = 1, ε₆ = −0.3 lowers its energy."]}, "run_times": {"this_property": ["r²SCAN relaxation in a fixed cell for the elastic constants, 9 runs (13 atoms, 120 k-points): from 9 s (2 steps) to 23 s (7 steps) on 16 vCPUs (AMD EPYC), summing to 2.1 min."]}}